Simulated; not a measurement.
{"formula": "Mn3FeCr2(PO4)6", "space_group": "P1", "property": "altermagnetism and spin splitting", "method": {"name": "r²SCAN+U (U = 1.7 eV on Mn, 2.5 eV on Fe and 1 eV on Cr)", "program": "dft", "known_error": "Its classing of a given order agreed with a second analysis for all 137 antiferromagnets in our tests, so it is as sure as the calculated order and structure."}, "notes": ["The remaining notes are on the crystal's structure and ground state.", "In our tests on oxides, the gap in r²SCAN with a U missed measured ones by 0.5 eV on average, and was about as often too wide as too narrow.", "r²SCAN+U can choose the wrong magnetic order, or give one to a crystal that really has none.", "With a U, an order of the d orbitals can distort a crystal far more than it really does."], "caution": "The crystal's structure or ground state is in some doubt; see the notes after the results.", "values": {"is_altermagnet": false, "largest_spin_moment_within_a_sphere_μB": 3.94}, "structure": {"cell": {"a": 8.193, "b": 8.264, "c": 8.434, "alpha": 61.51, "beta": 62.12, "gamma": 62.16}, "sites": [["Mn", "1a", 0, 0, 0], ["Mn", "1a", 0.2076, 0.2137, 0.2147], ["Mn", "1a", 0.4912, 0.5082, 0.4999], ["Fe", "1a", 0.7001, 0.7132, 0.7144], ["Cr", "1a", 0.3494, 0.3593, 0.3595], ["Cr", "1a", 0.848, 0.8606, 0.856], ["P", "1a", 0.0982, 0.8119, 0.4115], ["P", "1a", 0.2975, 0.6095, 0.9127], ["P", "1a", 0.4005, 0.1122, 0.806], ["P", "1a", 0.6004, 0.9078, 0.3074], ["P", "1a", 0.8088, 0.3998, 0.1048], ["P", "1a", 0.8908, 0.3153, 0.6078], ["O", "1a", 0.0254, 0.8438, 0.2633], ["O", "1a", 0.0911, 0.7702, 0.9297], ["O", "1a", 0.0973, 0.308, 0.4639], ["O", "1a", 0.1702, 0.9713, 0.3688], ["O", "1a", 0.2432, 0.0405, 0.8405], ["O", "1a", 0.2621, 0.607, 0.4244], ["O", "1a", 0.2793, 0.4512, 0.1165], ["O", "1a", 0.3341, 0.5456, 0.7579], ["O", "1a", 0.3626, 0.1833, 0.9563], ["O", "1a", 0.4185, 0.2672, 0.6002], ["O", "1a", 0.4392, 0.1125, 0.296], ["O", "1a", 0.4518, 0.6817, 0.8817], ["O", "1a", 0.53, 0.7525, 0.339], ["O", "1a", 0.6024, 0.4097, 0.2501], ["O", "1a", 0.6057, 0.9534, 0.7901], ["O", "1a", 0.6662, 0.8639, 0.4672], ["O", "1a", 0.7392, 0.3683, 0.5212], ["O", "1a", 0.7543, 0.931, 0.1046], ["O", "1a", 0.7945, 0.6067, 0.9531], ["O", "1a", 0.8348, 0.464, 0.695], ["O", "1a", 0.8648, 0.2439, 0.0257], ["O", "1a", 0.9018, 0.1078, 0.7527], ["O", "1a", 0.9485, 0.7915, 0.6157], ["O", "1a", 0.9604, 0.3581, 0.1856]], "relaxed_in": "r²SCAN+U (U = 1.7 eV on Mn, 2.5 eV on Fe and 1 eV on Cr)", "starting_structure": "a calculated one from the Materials Project"}, "ground_state": {"method": "r²SCAN+U", "program": "dft", "energy_above_hull_meV_per_atom": 77, "magnetic_order": "antiferromagnetic"}, "notes_on_the_results": {"notes": ["In the calculated order, spins are opposed in all of the Cr1–Mn3 pairs at 2.88 Å and in all of the Cr1–Mn2 pairs at 2.88 Å. An element's sites are numbered as they come in the structure. The real crystal's pattern can be another.", "It isn't an altermagnet, since a translation takes one spin's atoms to the other's, which makes the two spins' bands the same at every k-point. None of the orders that were searched is one.", "The remaining notes are on the crystal's structure and ground state.", "The crystal's relaxation began in space group R3 with 36 atoms in the primitive cell, and didn't keep that symmetry."]}}